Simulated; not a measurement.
{"material": "amorphous Ge₂₁P₆Se₆₅S₈", "family": "infrared chalcogenide glasses", "design": {"base": "Se", "second": "P", "second_percent": 6, "third": "Ge", "third_percent": 21, "fourth": "S", "fourth_percent": 8}, "nominal_atomic_percent": {"Ge": 21.0, "P": 6.0, "S": 8.0, "Se": 65.0}, "method": "One cell of this glass, which learned potentials quenched from the melt and DFT then relaxed. One cell's values scatter about the glass's. The melts were cooled under a load, which was chosen to bring six trial glasses near their measured densities. So fast a quench leaves more disorder than a real glass has, and the composition may really crystallise or unmix. VASP then calculated the cells in r²SCAN+rVV10 at one k-point, without spin. A cell counts as relaxed if no force is over 0.15 eV/Å. A learned potential proposes how the ions follow a strain or a field, and directions in which it slides are pinned. That can leave one cell's modulus a fifth too high. The moduli are Voigt's averages, an upper bound. Neighbours are counted within 0.4 Å of the sum of their covalent radii but not across four-membered rings, and their means are over the atoms. The mean bond length averages each kind of bond's median. The formation energy is from the elements' crystals and molecules, whose runs had their own cutoff and k-meshes, with no correction. The electrons' responses are plain r²SCAN's. The spectrum is of independent electrons on a finer mesh, with the empty bands raised by HSE06's shift. Tauc's line is fitted where α is 100,000 to 400,000 per cm. The index is at 1550 nm, from that spectrum alone. The index leaves out the defects' absorption, below the Tauc gap or under 0.25 eV in r²SCAN. A nearly gapless cell's index can be a fifth from the others'.", "check_against_measurements": {"summary": "Against measurements on chalcogenide films and glasses, this method's mean error, and its root-mean-square error in a change, were: density 3% low and 4% (32 cases, and 1 with no value); Young's modulus 14% low and 20% (32 cases); index 7% high and 11% (18 cases); dielectric constant κ 4% high and 24% (8 cases, and 2 with no value); Tauc gap 22% low and 29% (27 cases). Over amorphous materials of all sorts, they were 1% high and 2% for 50 bond lengths, and 1% high and 13% for 53 coordination numbers. Between like materials the Tauc gap did no better than predicting no change. There were too few cases to judge dielectric constant κ. No formation energy or thermal conductivity was compared.", "properties": {"density": {"bar": "met", "least_change_taken_as_resolved": "10%"}, "Young's modulus": {"bar": "missed, with an error in a change of 20%, against a bar of 13% and 44% for predicting no change", "least_change_taken_as_resolved": "22%"}, "refractive index": {"bar": "missed, with an error in a change of 11%, against a bar of 3.5% and 22% for predicting no change", "least_change_taken_as_resolved": "13%"}, "mean bond length": {"bar": "missed, with an error in a change of 2.7% among films, against a bar of 2% and 22% for predicting no change", "least_change_taken_as_resolved": "4%"}, "mean coordination number": {"bar": "missed, with an error in a change of 13% (15% among films), against a bar of 10% and 69% for predicting no change", "least_change_taken_as_resolved": "17%"}}, "failed": {"Tauc gap, between like materials": "an error in a change of 29%, against a bar of 9% and 24% for predicting no change"}}, "atoms_in_the_cell": {"Ge": 21, "P": 6, "S": 8, "Se": 65}, "density_g_per_cm3": 3.929, "youngs_modulus_gpa": 13.61, "mean_coordination": 2.48, "mean_bond_length_angstrom": 2.347, "formation_energy_ev_per_atom": -0.133, "bulk_modulus_gpa": 10.254, "shear_modulus_gpa": 5.321, "failures": [], "structure_from_the_learned_potential": {"cubic_cell_side_angstrom": 14.462, "positions_angstrom": {"Ge": [[10.911, 1.097, 0.789], [2.78, 6.281, 8.031], [9.094, 6.998, 0.419], [7.61, 12.307, 8.503], [13.522, 8.42, 3.615], [9.388, 9.016, 7.912], [2.311, 8.52, 5.221], [12.89, 13.295, 13.023], [8.753, 14.255, 6.568], [0.602, 5.394, 5.164], [13.846, 10.044, 12.857], [5.784, 10.573, 11.426], [5.56, 0.774, 0.101], [6.748, 9.504, 0.231], [6.828, 7.15, 12.12], [11.02, 13.461, 3.836], [2.205, 14.46, 8.216], [12.053, 2.76, 10.291], [4.31, 0.929, 10.914], [2.913, 2.643, 13.651], [11.218, 6.064, 9.059]], "P": [[0.675, 13.282, 5.824], [11.248, 10.886, 2.107], [6.266, 2.659, 5.602], [1.675, 1.958, 5.046], [7.786, 6.609, 6.125], [9.108, 3.777, 1.706]], "S": [[7.844, 5.132, 0.71], [8.527, 14.343, 8.789], [8.412, 8.825, 1.539], [2.274, 6.515, 4.204], [0.098, 11.96, 13.728], [1.005, 0.143, 4.159], [2.597, 12.843, 6.697], [6.16, 5.037, 11.675]], "Se": [[10.187, 1.622, 11.347], [10.962, 1.247, 3.144], [7.691, 4.049, 10.489], [3.304, 3.017, 11.358], [7.563, 10.944, 12.963], [0.179, 3.361, 3.998], [9.075, 7.095, 9.287], [5.385, 1.283, 8.814], [11.027, 13.618, 6.205], [14.405, 0.183, 7.532], [6.024, 0.089, 12.33], [7.242, 12.463, 6.158], [4.51, 5.035, 6.995], [11.583, 8.886, 6.985], [9.391, 11.969, 2.99], [2.605, 8.582, 7.561], [7.714, 8.92, 6.223], [5.479, 7.627, 14.014], [6.482, 5.805, 7.943], [6.306, 6.363, 4.429], [0.481, 9.94, 4.756], [3.769, 11.059, 12.621], [5.541, 12.108, 9.602], [5.383, 11.068, 1.404], [3.38, 2.602, 3.652], [10.911, 11.965, 13.041], [11.954, 10.485, 11.489], [9.074, 3.368, 12.361], [7.429, 0.11, 1.44], [3.653, 9.757, 2.175], [4.938, 3.041, 0.368], [10.557, 4.419, 7.479], [10.2, 5.185, 3.13], [3.726, 14.072, 1.095], [11.314, 9.266, 3.752], [1.01, 8.858, 11.595], [8.431, 1.852, 5.419], [10.883, 3.394, 0.274], [2.24, 0.346, 13.917], [2.265, 10.687, 10.864], [12.729, 7.866, 8.768], [14.077, 1.612, 10.863], [4.334, 9.465, 4.456], [3.387, 2.018, 7.833], [13.102, 0.651, 0.019], [2.938, 6.282, 10.382], [0.066, 7.922, 1.471], [9.179, 7.399, 12.552], [0.931, 4.885, 7.466], [9.318, 10.916, 9.319], [12.863, 12.375, 2.855], [6.828, 4.146, 3.884], [1.017, 5.846, 13.199], [5.093, 1.146, 4.286], [9.124, 14.275, 14.27], [0.94, 3.784, 14.299], [11.176, 6.438, 1.394], [12.0, 5.029, 11.058], [2.503, 13.862, 10.489], [13.091, 13.938, 10.71], [6.035, 8.497, 10.312], [0.69, 5.523, 10.893], [12.193, 2.803, 7.903], [13.01, 6.499, 4.925], [12.836, 8.559, 14.425]]}}, "structure_relaxed_by_dft": {"cubic_cell_side_angstrom": 14.424, "positions_angstrom": {"Ge": [[10.835, 1.069, 0.771], [2.775, 6.282, 8.012], [9.08, 6.977, 0.428], [7.592, 12.284, 8.503], [13.521, 8.423, 3.588], [9.375, 8.984, 7.919], [2.352, 8.53, 5.199], [12.861, 13.241, 13.018], [8.711, 14.253, 6.546], [0.616, 5.403, 5.16], [13.845, 10.027, 12.823], [5.782, 10.542, 11.392], [5.578, 0.815, 0.112], [6.739, 9.473, 0.209], [6.848, 7.116, 12.058], [10.958, 13.387, 3.839], [2.2, 0.0, 8.199], [12.029, 2.721, 10.338], [4.317, 0.966, 10.881], [2.899, 2.634, 13.622], [11.24, 6.038, 9.071]], "P": [[0.615, 13.227, 5.834], [11.165, 10.822, 2.076], [6.201, 2.675, 5.525], [1.625, 1.928, 5.047], [7.744, 6.612, 6.086], [9.082, 3.778, 1.743]], "S": [[7.813, 5.12, 0.725], [8.513, 14.337, 8.773], [8.374, 8.797, 1.561], [2.29, 6.518, 4.18], [0.133, 11.921, 13.748], [0.868, 0.143, 4.171], [2.552, 12.817, 6.637], [6.145, 5.016, 11.578]], "Se": [[10.166, 1.58, 11.369], [10.878, 1.202, 3.132], [7.681, 3.986, 10.44], [3.23, 3.023, 11.32], [7.582, 10.902, 12.913], [0.174, 3.371, 4.007], [9.057, 7.029, 9.239], [5.366, 1.302, 8.76], [10.991, 13.601, 6.207], [14.337, 0.144, 7.566], [6.053, 0.147, 12.298], [7.217, 12.432, 6.154], [4.473, 5.009, 6.971], [11.582, 8.875, 7.003], [9.326, 11.879, 3.002], [2.629, 8.592, 7.539], [7.689, 8.926, 6.222], [5.487, 7.581, 13.965], [6.474, 5.767, 7.887], [6.245, 6.407, 4.403], [0.536, 9.962, 4.699], [3.768, 11.009, 12.589], [5.528, 12.126, 9.617], [5.336, 11.02, 1.334], [3.289, 2.553, 3.603], [10.89, 11.903, 13.031], [11.964, 10.485, 11.43], [9.021, 3.335, 12.346], [7.432, 0.239, 1.514], [3.683, 9.619, 2.137], [4.914, 3.084, 0.365], [10.618, 4.398, 7.474], [10.156, 5.206, 3.153], [3.752, 14.045, 1.079], [11.309, 9.27, 3.77], [1.035, 8.82, 11.564], [8.361, 1.849, 5.327], [10.857, 3.385, 0.32], [2.292, 0.315, 13.821], [2.27, 10.652, 10.813], [12.719, 7.883, 8.808], [14.084, 1.562, 10.858], [4.392, 9.447, 4.417], [3.344, 2.046, 7.817], [13.037, 0.668, 0.016], [2.914, 6.331, 10.363], [0.071, 7.875, 1.445], [9.197, 7.371, 12.512], [0.924, 4.879, 7.454], [9.279, 10.878, 9.348], [12.774, 12.352, 2.75], [6.761, 4.166, 3.834], [0.968, 5.831, 13.154], [5.103, 1.159, 4.163], [9.066, 14.169, 14.266], [0.908, 3.762, 14.254], [11.175, 6.403, 1.405], [11.971, 5.004, 11.093], [2.527, 13.812, 10.459], [13.123, 13.842, 10.703], [6.028, 8.475, 10.264], [0.657, 5.524, 10.845], [12.209, 2.753, 7.945], [12.992, 6.51, 4.898], [12.801, 8.546, 14.378]]}}, "run_times": ["melt and quench on a learned NEP in LAMMPS, and an anneal on PET-MAD-S 1.6, 6 runs (100 atoms): 684 to 1,168 s each on 4 vCPUs (AMD EPYC, Intel Xeon).", "r²SCAN+rVV10 relaxation in VASP, 6 runs (100 atoms): 493 to 1,595 s each on 16 vCPUs (AMD EPYC).", "r²SCAN response to a field in VASP, 4 runs (100 atoms): 2,105 to 3,087 s each on 16 vCPUs (AMD EPYC).", "r²SCAN+rVV10 force constants in VASP, 4 runs (100 atoms): 532 to 902 s each on 16 vCPUs (AMD EPYC, Intel Xeon).", "r²SCAN+rVV10 elastic constants in VASP, 6 runs (100 atoms): 1,156 to 1,594 s each on 16 vCPUs (AMD EPYC, Intel Xeon).", "HSE06 levels in VASP, 4 runs (100 atoms): 167 to 340 s each on 16 vCPUs (AMD EPYC, Intel Xeon).", "r²SCAN optical spectrum in VASP, 4 runs (100 atoms): 565 to 1,070 s each on 16 vCPUs (AMD EPYC, Intel Xeon)."]}